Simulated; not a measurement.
{"formula": "LiC5H3O2N4·2H2O", "space_group": "P1", "property": "infrared spectrum", "method": {"name": "r²SCAN+rVV10, from the harmonic vibrations at Γ and the Born charges, with the response to a field in r²SCAN", "program": "dft", "known_error": "In our tests of r²SCAN on 200 measured infrared and Raman lines of 41 crystals, half of the frequencies were within 1.6% and nine in ten within 7%, soft ones worst, but no intensity was compared with a measurement."}, "notes": ["By symmetry, the optical modes are 60A, seen in both Raman and infrared spectra.", "Only a few kinds of bond are examined in naming a mode's motion, so it may also stretch others.", "The lines are at their harmonic, transverse frequencies. Stability away from Γ wasn't calculated. Intensities are areas, averaged over directions and for a mole of the formula as it's written. A relative one has the largest as 100. Only the main shares of the kinetic energy are given.", "Harmonic stretches of bonds to H lie several per cent above the real ones.", "The remaining notes are on the crystal's structure and ground state.", "The gap in r²SCAN+rVV10 is typically 20 to 30% too narrow, by our tests."], "values": {"infrared_active_lines": 60, "strongest_line_cm-1": 3259, "its_intensity_km_per_mol": 4617, "total_intensity_km_per_mol": 20226, "highest_polar_longitudinal_frequency_cm-1": 3477, "lines": [{"frequency_cm-1": 77, "symmetry": "A", "relative_intensity": 0, "raman_active": true, "kinetic_energy": "O 51%, C 22%, N 19%", "motion": "turns C₅H₃O₂N₄ groups"}, {"frequency_cm-1": 97, "symmetry": "A", "relative_intensity": 0, "raman_active": true, "kinetic_energy": "O 48%, N 25%, C 19%", "motion": "turns C₅H₃O₂N₄ groups"}, {"frequency_cm-1": 124, "symmetry": "A", "relative_intensity": 0, "raman_active": true, "kinetic_energy": "O 40%, N 29%, C 25%", "motion": "turns C₅H₃O₂N₄ groups"}, {"frequency_cm-1": 146, "symmetry": "A", "relative_intensity": 0, "raman_active": true, "kinetic_energy": "N 41%, O 32%, C 22%"}, {"frequency_cm-1": 171, "symmetry": "A", "relative_intensity": 0, "raman_active": true, "kinetic_energy": "O 67%", "motion": "shifts H₂O groups"}, {"frequency_cm-1": 181, "symmetry": "A", "relative_intensity": 0, "raman_active": true, "kinetic_energy": "O 58%, N 18%"}, {"frequency_cm-1": 205, "symmetry": "A", "relative_intensity": 0, "raman_active": true, "kinetic_energy": "O 53%, N 27%", "motion": "bends C₅H₃O₂N₄ groups"}, {"frequency_cm-1": 213, "symmetry": "A", "relative_intensity": 0, "raman_active": true, "kinetic_energy": "O 59%, C 17%"}, {"frequency_cm-1": 241, "symmetry": "A", "relative_intensity": 0, "raman_active": true, "kinetic_energy": "N 47%, C 26%, O 17%", "motion": "bends C₅H₃O₂N₄ groups"}, {"frequency_cm-1": 246, "symmetry": "A", "relative_intensity": 0, "raman_active": true, "kinetic_energy": "O 86%", "motion": "shifts H₂O groups"}, {"frequency_cm-1": 253, "symmetry": "A", "relative_intensity": 0, "raman_active": true, "kinetic_energy": "O 72%", "motion": "shifts H₂O groups"}, {"frequency_cm-1": 290, "symmetry": "A", "relative_intensity": 3, "raman_active": true, "kinetic_energy": "O 69%"}, {"frequency_cm-1": 355, "symmetry": "A", "relative_intensity": 0, "raman_active": true, "kinetic_energy": "O 46%, C 23%, N 23%", "motion": "bends C₅H₃O₂N₄ groups"}, {"frequency_cm-1": 377, "symmetry": "A", "relative_intensity": 0, "raman_active": true, "kinetic_energy": "N 59%, C 27%", "motion": "bends C₅H₃O₂N₄ groups"}, {"frequency_cm-1": 411, "symmetry": "A", "relative_intensity": 2, "raman_active": true, "kinetic_energy": "Li 53%, O 35%"}, {"frequency_cm-1": 453, "symmetry": "A", "relative_intensity": 2, "raman_active": true, "kinetic_energy": "Li 62%, O 28%"}, {"frequency_cm-1": 467, "symmetry": "A", "relative_intensity": 2, "raman_active": true, "kinetic_energy": "O 47%, Li 37%"}, {"frequency_cm-1": 500, "symmetry": "A", "relative_intensity": 2, "raman_active": true, "kinetic_energy": "Li 61%, O 17%"}, {"frequency_cm-1": 530, "symmetry": "A", "relative_intensity": 0, "raman_active": true, "kinetic_energy": "N 37%, C 24%, O 19%", "motion": "bends C₅H₃O₂N₄ groups"}, {"frequency_cm-1": 587, "symmetry": "A", "relative_intensity": 0, "raman_active": true, "kinetic_energy": "N 39%, C 28%, O 18%", "motion": "bends C₅H₃O₂N₄ groups"}, {"frequency_cm-1": 644, "symmetry": "A", "relative_intensity": 1, "raman_active": true, "kinetic_energy": "N 45%, C 32%, H 22%", "motion": "bends C₅H₃O₂N₄ groups"}, {"frequency_cm-1": 672, "symmetry": "A", "relative_intensity": 0, "raman_active": true, "kinetic_energy": "H 69%", "motion": "turns H₂O groups"}, {"frequency_cm-1": 679, "symmetry": "A", "relative_intensity": 1, "raman_active": true, "kinetic_energy": "O 37%, C 25%, N 19%"}, {"frequency_cm-1": 695, "symmetry": "A", "relative_intensity": 0, "raman_active": true, "kinetic_energy": "C 66%, H 23%", "motion": "bends C₅H₃O₂N₄ groups"}, {"frequency_cm-1": 716, "symmetry": "A", "relative_intensity": 1, "raman_active": true, "kinetic_energy": "H 68%, C 18%", "motion": "turns H₂O groups"}, {"frequency_cm-1": 733, "symmetry": "A", "relative_intensity": 3, "raman_active": true, "kinetic_energy": "C 37%, N 28%, H 20%", "motion": "bends C₅H₃O₂N₄ groups"}, {"frequency_cm-1": 765, "symmetry": "A", "relative_intensity": 2, "raman_active": true, "kinetic_energy": "C 70%", "motion": "bends C₅H₃O₂N₄ groups"}, {"frequency_cm-1": 780, "symmetry": "A", "relative_intensity": 5, "raman_active": true, "kinetic_energy": "C 49%, H 40%", "motion": "bends C₅H₃O₂N₄ groups"}, {"frequency_cm-1": 784, "symmetry": "A", "relative_intensity": 2, "raman_active": true, "kinetic_energy": "H 47%, C 38%"}, {"frequency_cm-1": 833, "symmetry": "A", "relative_intensity": 3, "raman_active": true, "kinetic_energy": "H 73%, C 24%", "motion": "bends C₅H₃O₂N₄ groups"}, {"frequency_cm-1": 846, "symmetry": "A", "relative_intensity": 3, "raman_active": true, "kinetic_energy": "H 83%", "motion": "bends C₅H₃O₂N₄ groups"}, {"frequency_cm-1": 859, "symmetry": "A", "relative_intensity": 4, "raman_active": true, "kinetic_energy": "N 56%, H 22%", "motion": "bends C₅H₃O₂N₄ groups"}, {"frequency_cm-1": 875, "symmetry": "A", "relative_intensity": 7, "raman_active": true, "kinetic_energy": "H 83%", "motion": "bends C₅H₃O₂N₄ groups"}, {"frequency_cm-1": 890, "symmetry": "A", "relative_intensity": 6, "raman_active": true, "kinetic_energy": "H 90%", "motion": "turns H₂O groups"}, {"frequency_cm-1": 913, "symmetry": "A", "relative_intensity": 7, "raman_active": true, "kinetic_energy": "H 90%"}, {"frequency_cm-1": 946, "symmetry": "A", "relative_intensity": 0, "raman_active": true, "kinetic_energy": "H 89%", "motion": "turns H₂O groups"}, {"frequency_cm-1": 966, "symmetry": "A", "relative_intensity": 5, "raman_active": true, "kinetic_energy": "N 64%, C 26%", "motion": "bends C₅H₃O₂N₄ groups"}, {"frequency_cm-1": 1067, "symmetry": "A", "relative_intensity": 0, "raman_active": true, "kinetic_energy": "N 63%", "motion": "stretches C–N"}, {"frequency_cm-1": 1144, "symmetry": "A", "relative_intensity": 2, "raman_active": true, "kinetic_energy": "H 50%, N 27%, C 22%"}, {"frequency_cm-1": 1172, "symmetry": "A", "relative_intensity": 0, "raman_active": true, "kinetic_energy": "C 43%, N 37%", "motion": "stretches C–N"}, {"frequency_cm-1": 1226, "symmetry": "A", "relative_intensity": 2, "raman_active": true, "kinetic_energy": "C 46%, N 36%, H 17%", "motion": "stretches C–N"}, {"frequency_cm-1": 1308, "symmetry": "A", "relative_intensity": 4, "raman_active": true, "kinetic_energy": "C 42%, H 31%, N 24%"}, {"frequency_cm-1": 1333, "symmetry": "A", "relative_intensity": 2, "raman_active": true, "kinetic_energy": "C 52%, N 38%", "motion": "stretches C–N"}, {"frequency_cm-1": 1403, "symmetry": "A", "relative_intensity": 3, "raman_active": true, "kinetic_energy": "C 73%, N 21%", "motion": "stretches C–N"}, {"frequency_cm-1": 1420, "symmetry": "A", "relative_intensity": 10, "raman_active": true, "kinetic_energy": "H 45%, C 28%"}, {"frequency_cm-1": 1447, "symmetry": "A", "relative_intensity": 4, "raman_active": true, "kinetic_energy": "H 41%, C 31%, N 22%"}, {"frequency_cm-1": 1495, "symmetry": "A", "relative_intensity": 1, "raman_active": true, "kinetic_energy": "C 56%, N 22%", "motion": "stretches C–N"}, {"frequency_cm-1": 1547, "symmetry": "A", "relative_intensity": 0, "raman_active": true, "kinetic_energy": "C 70%", "motion": "stretches C–N"}, {"frequency_cm-1": 1605, "symmetry": "A", "relative_intensity": 8, "raman_active": true, "kinetic_energy": "H 67%, C 22%", "motion": "bends H₂O groups"}, {"frequency_cm-1": 1624, "symmetry": "A", "relative_intensity": 30, "raman_active": true, "kinetic_energy": "C 49%, H 29%, N 19%", "motion": "stretches C–N"}, {"frequency_cm-1": 1636, "symmetry": "A", "relative_intensity": 5, "raman_active": true, "kinetic_energy": "C 50%, H 34%"}, {"frequency_cm-1": 1652, "symmetry": "A", "relative_intensity": 42, "raman_active": true, "kinetic_energy": "C 68%, H 17%"}, {"frequency_cm-1": 1681, "symmetry": "A", "relative_intensity": 2, "raman_active": true, "kinetic_energy": "H 86%", "motion": "bends H₂O groups"}, {"frequency_cm-1": 3156, "symmetry": "A", "relative_intensity": 51, "raman_active": true, "kinetic_energy": "H 94%", "motion": "stretches O–H"}, {"frequency_cm-1": 3207, "symmetry": "A", "relative_intensity": 52, "raman_active": true, "kinetic_energy": "H 92%", "motion": "stretches N–H"}, {"frequency_cm-1": 3233, "symmetry": "A", "relative_intensity": 17, "raman_active": true, "kinetic_energy": "H 93%"}, {"frequency_cm-1": 3239, "symmetry": "A", "relative_intensity": 2, "raman_active": true, "kinetic_energy": "H 91%", "motion": "stretches C–H"}, {"frequency_cm-1": 3259, "symmetry": "A", "relative_intensity": 100, "raman_active": true, "kinetic_energy": "H 92%", "motion": "stretches O–H antisymmetrically"}, {"frequency_cm-1": 3283, "symmetry": "A", "relative_intensity": 8, "raman_active": true, "kinetic_energy": "H 94%"}, {"frequency_cm-1": 3458, "symmetry": "A", "relative_intensity": 21, "raman_active": true, "kinetic_energy": "H 94%", "motion": "stretches O–H"}]}, "structure": {"cell": {"a": 4.434, "b": 5.44, "c": 8.351, "alpha": 105.48, "beta": 103.2, "gamma": 94.7}, "sites": [["Li", "1a", -0.0038, 0.0018, 0.0005], ["C", "1a", 0.1162, 0.6483, 0.5011], ["C", "1a", 0.2314, 0.6192, 0.7643], ["C", "1a", 0.7942, 0.9838, 0.5326], ["C", "1a", 0.93, 0.7681, 0.264], ["C", "1a", 0.9769, 0.822, 0.6062], ["O", "1a", 0.3772, 0.2153, 0.166], ["O", "1a", 0.6456, 0.1468, 0.6044], ["O", "1a", 0.7402, 0.2554, 0.9455], ["O", "1a", 0.8858, 0.7556, 0.1067], ["N", "1a", 0.0528, 0.8007, 0.7713], ["N", "1a", 0.1019, 0.6138, 0.3342], ["N", "1a", 0.2767, 0.5209, 0.6047], ["N", "1a", 0.7877, 0.9469, 0.3617], ["H", "1a", 0.3025, 0.3752, 0.2219], ["H", "1a", 0.3364, 0.5517, 0.8715], ["H", "1a", 0.4111, 0.3791, 0.5733], ["H", "1a", 0.4986, 0.2528, 0.0886], ["H", "1a", 0.6471, 0.0503, 0.2973], ["H", "1a", 0.6917, 0.2129, 0.8187], ["H", "1a", 0.8249, 0.4414, 0.993]], "relaxed_in": "r²SCAN+rVV10", "starting_structure": "a measured one from the Crystallography Open Database"}, "ground_state": {"method": "r²SCAN+rVV10", "program": "dft", "energy_above_hull_meV_per_atom": 81, "magnetic_order": "none"}, "notes_on_the_results": {"notes": ["The Born charges, as means over directions and each element's atoms, are 1.11 for Li, 0.88 for C, −1.49 for O, −0.93 for N and 0.60 for H. A line's dipole needn't follow from the mean Born charges, since their principal values run from −1.49 to 3.64 for C, from −3.52 to −0.63 for O, from −1.95 to −0.30 for N and from 0.14 to 1.71 for H.", "The remaining notes are on the crystal's structure and ground state.", "Its volume ends 5% smaller than in the measured structure from which it began. The calculation leaves out thermal and zero-point expansion."]}, "run_times": {"this_property": ["r²SCAN+rVV10 finite-difference Γ-point phonons with their ground state (21 atoms, 60 k-points): 5.5 min on 16 vCPUs (Intel Xeon).", "r²SCAN DFPT permittivity and Born charges with their ground state (21 atoms, 60 k-points, further k-points of its own for the field's response): 11 s on 16 vCPUs (AMD EPYC).", "Together these used 92 vCPU-minutes."]}}